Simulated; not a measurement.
{"formula": "Cu2FeSn3S8", "space_group": "R-3m", "property": "relaxed structure and formation energy", "method": {"name": "r²SCAN", "program": "dft", "known_error": "On magnetic metals in our tests, it missed measured formation enthalpies by 0.08 eV per atom and volumes by 2% on average. Its competing phases and elements may have used any of our builds. Put on one zero, their energies agreed within 0.13 meV per atom in nine of ten, but about one magnetic run in fifty ended in another state."}, "notes": ["A learned potential took the relaxation's first steps, and DFT finished it. No distortion of lower symmetry was looked for, except any that an order of spins or orbitals brings, so the crystal may be unstable against one.", "The values with spin–orbit coupling rest on a further run, with no atom moved and the spins started along c. All the others leave it out.", "The hull is built from a list of measured and predicted phases of these elements, in the same method. Most of those were relaxed by a learned potential and then loosely by DFT, which in a few left the potential's cell as it was.", "In our tests the cohesive energies of 22 transition metals missed by 0.4 eV per atom on average, and a compound carries its elements' errors in proportion.", "A label such as S1 counts that element's sites, in the structure's order.", "Our list of phases has no other structure of this formula, so none was compared.", "A non-collinear magnetic order, of which none was calculated, may be lower.", "r²SCAN can give a metal moments that are too large, or that the real one lacks, and can choose the wrong order."], "caution": "Some of these results are doubtful; see the notes after them.", "structure": {"cell": {"a": 7.367, "c": 17.865}, "sites": [["Cu", "6c", 0, 0, 0.3855], ["Fe", "3a", 0, 0, 0], ["Sn", "9d", 0.5, 0, 0.5], ["S", "6c", 0, 0, 0.2515], ["S", "18h", 0.1584, 0.8416, 0.0823]], "relaxed_in": "r²SCAN", "before_relaxation": {"source": "a calculated one from the Materials Project", "space_group": "R-3m", "cell": {"a": 7.306, "c": 17.962}, "sites": [["Cu", "6c", 0, 0, 0.3789], ["Fe", "3a", 0, 0, 0], ["Sn", "9d", 0.5, 0, 0.5], ["S", "6c", 0, 0, 0.2513], ["S", "18h", 0.1509, 0.8491, 0.0756]]}}, "values": {"formation_energy_eV_per_atom": -0.488, "energy_above_hull_meV_per_atom": 6, "cohesive_energy_eV_per_atom": 3.76, "band_gap_eV": 0.0, "states_at_fermi_level_per_eV_per_atom": 0.04, "unenhanced_sommerfeld_coefficient_mJ_per_K2_per_mol_of_atoms": 0.09, "density_g_per_cm3": 4.72, "volume_Å3_per_atom": 19.99, "magnetic_order": "antiferromagnetic", "kind_of_order_is_decided_in_this_method": true, "net_moment_μB_per_formula_unit": 0.0, "formation_energy_with_spin_orbit_eV_per_atom": -0.481, "band_gap_with_spin_orbit_eV": 0.0, "states_at_fermi_level_with_spin_orbit_per_eV_per_atom": 0.14, "dimensions_of_bonding": 3, "is_polar": false, "nearest_neighbours_Å": {"Cu–S": 2.3, "Fe–S": 2.5, "Sn–S": 2.57}, "neighbours": {"Cu": "4 S (3 at 2.30 and 1 at 2.39 Å) [CuS₄ tetrahedron, angles 104 to 115°]", "Fe": "6 S at 2.50 Å [FeS₆ octahedron]", "Sn": "6 S (4 at 2.57 and 2 at 2.61 Å) [SnS₆ octahedron, angles 86 to 94°]", "S1": "1 Cu at 2.39 Å and 3 Sn at 2.61 Å", "S2": "1 Cu at 2.30 Å, 1 Fe at 2.50 Å and 2 Sn at 2.57 Å"}, "shortest_distances_of_other_pairs_Å": {"Fe–Sn": 3.66, "Sn–Sn": 3.68}, "lowest_mixture_of_other_formulas": [{"formula": "SnS2", "space_group": "P-3m1", "share_of_atoms": 0.286, "formation_energy_eV_per_atom": -0.492, "structure_is_from": "the Materials Project"}, {"formula": "CuFeS2", "space_group": "I-42d", "share_of_atoms": 0.286, "formation_energy_eV_per_atom": -0.539, "structure_is_from": "the Materials Project"}, {"formula": "Sn2S3", "space_group": "Pnma", "share_of_atoms": 0.238, "formation_energy_eV_per_atom": -0.491, "structure_is_from": "the Materials Project"}, {"formula": "Cu3SnS4", "space_group": "I-42m", "share_of_atoms": 0.191, "formation_energy_eV_per_atom": -0.435, "structure_is_from": "Alexandria"}], "energy_above_that_mixture_meV_per_atom": 6}, "measured": ["Measured on Cu2FeSn3S8 (rhodostannite, tetragonal, I41/a): density 4.79 g/cm³ (calculated from lattice parameters, X-ray).", "Measured on Cu2FeSn3S8 (rhodostannite, I41/a): density 4.79 g/cm³.", "Measured on Cu2FeSn3S8 (rhodostannite, I41/a): density 4.79 g/cm³ (calculated from cell, X-ray)."], "notes_on_the_results": {"notes": ["The states at the Fermi level are averaged over about 0.1 eV. Its bands overlap so little that this average may be what gives it most of them, so they and the Sommerfeld coefficient are only rough.", "Through its 4 S, Cu shares corners with 3 Fe and 9 Sn. Through its 6 S, Fe shares edges with 6 Sn, and corners with 6 Cu. Through its 6 S, Sn shares edges with 2 Fe and 4 Sn, and corners with 6 Cu.", "The formation energy is relative to fcc Cu, ferromagnetic bcc Fe, grey Sn and orthorhombic S₈.", "In its magnetic order, a distortion shifts atoms by up to 0.02 Å, which is averaged out in the structure that is given. Before that averaging, Fe has 6 S (2 at 2.48 and 4 at 2.51 Å).", "It has no gap, as the valence and conduction bands overlap, by at least 0.07 eV.", "With spin–orbit coupling it has no gap, as the valence and conduction bands overlap by at least 0.36 eV. Without it there is none, as they overlap by at least 0.07 eV. The two overlaps come from different k-points, so a change in them needn't all be the coupling's.", "Its bands, in r²SCAN, touch or overlap only slightly, and that functional can close a real gap."]}, "run_times": {"relaxation_and_ground_state": ["The learned potential PET-OMat, first guess at the structure, which DFT may not use (14 atoms): 9 s on 4 vCPUs (AMD EPYC).", "r²SCAN single point, 7 runs: from 8 s (14 atoms, 50 k-points, light settings) to 25 s (28 atoms, 32 k-points, light settings) on 4 vCPUs (AMD EPYC), summing to 2.0 min.", "r²SCAN single point, 4 runs (28 atoms, spin-polarised): from 28 s to 61 s (both of those: 64 k-points, light settings) on 16 vCPUs (AMD EPYC), summing to 3.0 min.", "r²SCAN relaxation (14 atoms, 4×4×4 k-mesh, 6 steps): 21 s on 4 vCPUs (AMD EPYC).", "r²SCAN relaxation (28 atoms, 64 k-points, spin-polarised, 7 steps): 43 s on 16 vCPUs (AMD EPYC).", "r²SCAN single point, 4 runs (14 atoms, spin-polarised, light settings): from 25 s (50 k-points) to 43 s (5×5×5 k-mesh) on 4 vCPUs (AMD EPYC), summing to 2.5 min.", "r²SCAN single point, 3 runs (spin-polarised): from 19 s (28 atoms, 64 k-points, light settings) to 30 s (14 atoms, 7×7×7 k-mesh) on 16 vCPUs (AMD EPYC), summing to 73 s.", "r²SCAN relaxation (14 atoms, 5×5×5 k-mesh, spin-polarised, 8 steps): 82 s on 16 vCPUs (AMD EPYC).", "r²SCAN single point with band energies, 3 runs (28 atoms, 160 k-points, spin-polarised): from 85 s (bands at 21 k-points) to 3.1 min (bands at 149 k-points) on 16 vCPUs (AMD EPYC), summing to 6.1 min.", "r²SCAN single point with density of states (28 atoms, 32 k-points, 256-point k-mesh for the density of states, spin-polarised): 60 s on 16 vCPUs (AMD EPYC).", "r²SCAN+SOC single point with density of states (28 atoms, 32 k-points, 256-point k-mesh for the density of states): 29 min on 16 vCPUs (AMD EPYC).", "r²SCAN+SOC single point with band energies (28 atoms, 32 k-points, bands at 11 k-points): 14 min on 16 vCPUs (AMD EPYC).", "Together these used 15 vCPU-hours."]}}